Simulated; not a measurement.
{"formula": "LiHfNiGa", "space_group": "F-43m", "property": "relaxed structure and formation energy", "method": {"name": "r²SCAN", "program": "dft", "known_error": "On alloys and other crystals with few anions or none in our tests, it missed measured formation enthalpies by 0.05 eV per atom and volumes by 1.5% on average. Its competing phases and elements may have used any of our builds. Put on one zero, their energies agreed within 0.13 meV per atom in nine of ten, but about one magnetic run in fifty ended in another state."}, "notes": ["A learned potential took the relaxation's first steps, and DFT finished it. No distortion of lower symmetry was looked for, except any that an order of spins or orbitals brings, so the crystal may be unstable against one.", "The values with spin–orbit coupling rest on a further run, with no atom moved. All the others leave it out.", "The hull is built from a list of measured and predicted phases of these elements, in the same method. Most of those were relaxed by a learned potential and then loosely by DFT, which in a few left the potential's cell as it was.", "In our tests the cohesive energies of 22 transition metals missed by 0.4 eV per atom on average, and a compound carries its elements' errors in proportion.", "Our list of phases has no other structure of this formula, so none was compared.", "In an intermetallic compound, boride, carbide or silicide of a transition metal, the gap in r²SCAN can be too wide as well as too narrow."], "structure": {"cell": {"a": 6.034}, "sites": [["Li", "4a", 0, 0, 0], ["Hf", "4c", 0.25, 0.25, 0.25], ["Ni", "4b", 0.5, 0.5, 0.5], ["Ga", "4d", 0.75, 0.75, 0.75]], "relaxed_in": "r²SCAN", "before_relaxation": {"source": "a calculated one from the Alexandria database", "space_group": "F-43m", "cell": {"a": 6.087}, "sites": [["Li", "4a", 0, 0, 0], ["Hf", "4c", 0.25, 0.25, 0.25], ["Ni", "4b", 0.5, 0.5, 0.5], ["Ga", "4d", 0.75, 0.75, 0.75]]}}, "values": {"formation_energy_eV_per_atom": -0.511, "energy_above_hull_meV_per_atom": 0, "cohesive_energy_eV_per_atom": 4.37, "band_gap_eV": 0.96, "gap_is_direct": false, "least_direct_gap_eV": 1.49, "density_g_per_cm3": 9.49, "volume_Å3_per_atom": 13.73, "magnetic_order": "none", "formation_energy_with_spin_orbit_eV_per_atom": -0.511, "band_gap_with_spin_orbit_eV": 0.91, "least_direct_gap_with_spin_orbit_eV": 1.43, "dimensions_of_bonding": 3, "is_polar": false, "nearest_neighbours_Å": {"Hf–Ni": 2.61, "Li–Ga": 2.61, "Li–Hf": 2.61}, "neighbours": {"Li": "4 Hf at 2.61 Å, 4 Ga at 2.61 Å and 6 Ni at 3.02 Å", "Hf": "4 Li at 2.61 Å, 4 Ni at 2.61 Å and 6 Ga at 3.02 Å", "Ni": "4 Hf at 2.61 Å, 4 Ga at 2.61 Å and 6 Li at 3.02 Å", "Ga": "4 Li at 2.61 Å, 4 Ni at 2.61 Å and 6 Hf at 3.02 Å"}, "lowest_mixture_of_other_formulas": [{"formula": "HfNiGa", "space_group": "P-62m", "share_of_atoms": 0.75, "formation_energy_eV_per_atom": -0.672, "structure_is_from": "the Materials Project"}, {"formula": "Li", "share_of_atoms": 0.25}], "energy_above_that_mixture_meV_per_atom": -7}, "notes_on_the_results": {"notes": ["The formation energy is relative to bcc Li, hcp Hf, ferromagnetic fcc Ni and α-Ga.", "The relaxed crystal is itself among the listed phases, one from Alexandria.", "No moments survive from a start with parallel spins.", "The band gap is indirect, from a point near k = (0.32, 0.32, 0) to a point near k = (0.83, 0, 0). The least direct gap lies at a point near k = (0.32, 0.32, 0). Here k is in the reciprocal axes of the conventional cell."]}, "run_times": {"relaxation_and_ground_state": ["The learned potential PET-OMat, first guess at the structure, which DFT may not use (4 atoms): 9 s on 4 vCPUs (AMD EPYC).", "r²SCAN single point, 4 runs (4 atoms): from 5 s (6×6×6 k-mesh, spin-polarised) to 7 s (864 k-points) on 4 vCPUs (Intel Xeon), summing to 23 s.", "r²SCAN relaxation (4 atoms, 7×7×7 k-mesh, 4 steps): 6 s on 4 vCPUs (Intel Xeon).", "r²SCAN single point with band energies, 3 runs (4 atoms, 6×6×6 k-mesh): from 5 s (bands at 47 k-points) to 5 s (bands at 12 k-points) on 4 vCPUs (Intel Xeon), summing to 15 s.", "r²SCAN+SOC single point with band energies (4 atoms, 5×5×5 k-mesh, bands at 12 k-points): 8 s on 4 vCPUs (Intel Xeon).", "Together these used 4.1 vCPU-minutes."]}}